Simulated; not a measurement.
{"material": "amorphous HfO₂", "defect": "Re in place of Hf", "method": "These results are calculated by density functional theory, in the hybrid HSE06 unless a key names another functional. The film is modelled by 6 periodic cells, with no surface, which were chosen from 12 for a low energy and a wide gap. First the learned potential PET-MAD-S 1.6 quenched them from the melt at about 70 K/ps, with springs to keep hot anions from pairing. r²SCAN then aged each by keeping whichever of over 100 local disturbances lowered it, and r²SCAN+rVV10 relaxed it to zero stress. Plain r²SCAN then relaxed its atoms once more. Each site is a random Hf atom of a cell. The film only relaxes about the defect, and isn't melted or annealed with it, so an impurity that was there during growth may be bonded otherwise. Our plane-wave PAW DFT code relaxed each charge at fixed volume and spin, first in r²SCAN (500 eV) from distorted starts and from the neighbouring charges' structures, and then in HSE06 (450 eV) from the best of those, at Γ. Spin–orbit coupling and zero-point motion are left out. Charged cells have Kumagai and Oba's correction, and vertical levels that of Gake et al., both in our own code, with the film's dielectric constants from perturbation theory in r²SCAN, at Γ in one to three of its cells.", "known_error": "In our tests, mostly on vacancies, H and main-group guests in oxides and nitrides, a site's thermodynamic level in HSE06 moved by 0.05 eV in VASP at the same structures (root mean square), by 0.2 in a cell four times as large, and by 0.2 with 60% more starts, which moved a mean of six sites by 0.1. Most hardly moved, and a few by 1 eV or more. Those starts moved HSE06's vertical levels by 0.4 eV, and formation energies in both HSE06 and r²SCAN by 0.2, apart from two sites in Si₃N₄. Where we compared them, HSE06's gaps of such cells lay from about 1.5 eV under measured ones (SiO₂ and AlN) to about 1 over (Nb₂O₅), so whether a level near an edge is in a real film's gap isn't settled.", "check_against_measurements": "In HSE06, eleven vertical levels in amorphous oxides were 0.9 eV from measured absorption, photoemission and detrapping energies (root mean square), which misses our bar of 0.6, though an absorption also has the attraction that these leave out. The error in a change was 1.2 eV, against 2.1 for predicting none. HSE06's thermodynamic levels in two silicate glasses failed against redox potentials in melts: under 80% of pairs were in order, and changes were worse than predicting none. A melt compensates each charge and these cells don't, and the errors follow the defect's charge, by about 1 eV for each unit.", "definitions": "A level is the Fermi level at which two relaxed charges are equal in energy, whatever barrier lies between them. A vertical level keeps the atoms of its first charge, and has no attraction between electron and hole. Each method's edges are its own highest filled and lowest empty levels of the same cell with nothing added. They can be tail states, and they and the film's own traps can lie on the miscoordinated atoms that a fast quench leaves. U is the level at which a charge gains an electron less that at which it loses one. It is given only at sites where every carrier is on or beside the defect, and the spin on the Re changes in both steps with no bond between anions made or broken, so its mean needn't be the difference of the mean levels. A carrier counts as spread if under about half of it lies in a sphere of 15 atoms' volume. So small a cell can't hold a shallow, hydrogen-like state. A state with no unpaired electron is spin-restricted. Each method has its own state of each charge, which is the lowest that it found, except that one with a spread carrier has to be 0.7 eV lower to count, and one with a carrier trapped elsewhere 0.5 eV. Charges that weren't tried can be lower, as the film itself can trap further carriers. A bond is any contact within 0.45 Å of the covalent radii's sum that no third atom bridges at over 80°. Formation energies have the Fermi level at the method's own valence edge, and exchange atoms with hcp Re and hcp Hf. They leave out what the glass itself gained, where undoing the defect shows a gain. If the Re held all the change, its formal valence would be the charge plus 4. An atom's spin or share is that in its Voronoi cell.", "charges_tried": ["+3", "+2", "+1", "0", "−1"], "site": "1 of 6", "place_angstrom": [2.57, 5.91, 9.0], "bonds_of_the_Hf_that_was_there_in_r2scan": "O at 2.08, O at 2.08, O at 2.12, O at 2.14, O at 2.17, O at 2.24, O at 2.35 Å", "the_host_cells_atoms_by_number_of_bonds_in_r2scan": {"Hf": {"6": 14, "7": 14, "8": 8}, "O": {"2": 1, "3": 41, "4": 29, "5": 1}}, "structure_before_relaxing_made_from_the_r2scan_host": {"lattice_angstrom": [[10.566, 0.143, -0.157], [0.142, 10.863, -0.103], [-0.16, -0.101, 11.085]], "positions_angstrom": {"Hf1": [2.83, 9.88, 4.2], "Hf2": [1.1, 7.46, 5.82], "Hf3": [1.39, 3.92, 6.67], "Hf4": [3.85, 0.9, 6.82], "Hf5": [7.63, 8.93, 0.02], "Hf6": [0.51, 0.97, 2.54], "Hf7": [5.43, 5.91, 0.82], "Hf8": [6.88, 2.79, 9.57], "Hf9": [0.2, 3.37, 9.79], "Hf10": [7.76, 5.95, 9.0], "Hf11": [4.7, 8.28, 9.58], "Hf12": [6.27, 1.46, 5.02], "Hf13": [2.4, 4.17, 1.29], "Hf14": [4.3, 10.54, 1.34], "Hf15": [9.91, 8.02, 3.05], "Hf16": [9.15, 10.54, 5.29], "Hf17": [3.37, 2.3, 9.87], "Hf18": [4.66, 7.24, 6.59], "Hf19": [7.89, 0.35, 2.36], "Hf20": [9.37, 0.56, 10.02], "Hf21": [6.86, 10.21, 8.13], "Hf22": [10.09, 8.23, 8.78], "Hf23": [8.76, 3.55, 6.16], "Hf24": [6.33, 8.5, 3.11], "Hf25": [0.06, 4.59, 3.46], "Hf26": [2.98, 2.38, 4.25], "Hf27": [1.3, 10.69, 7.79], "Hf28": [5.25, 2.62, 1.64], "Hf29": [8.43, 3.65, 1.19], "Hf30": [0.07, 6.25, 0.44], "Hf31": [7.87, 7.48, 5.91], "Hf32": [5.49, 4.24, 6.86], "Hf33": [1.37, 9.25, 11.39], "Hf34": [6.95, 5.21, 3.91], "Hf35": [3.57, 5.76, 3.68], "O36": [3.37, 9.23, 10.92], "O37": [9.57, 8.49, 5.09], "O38": [4.22, 0.54, 4.81], "O39": [8.63, 4.25, 3.15], "O40": [2.27, 2.12, 6.36], "O41": [9.65, 5.28, 9.69], "O42": [1.65, 5.54, 2.61], "O43": [7.63, 1.1, 8.89], "O44": [7.4, 4.0, 7.93], "O45": [3.64, 5.94, 1.58], "O46": [0.39, 12.24, 8.94], "O47": [6.81, 3.52, 5.24], "O48": [5.11, 5.43, 5.17], "O49": [10.19, 3.73, 7.6], "O50": [8.99, 2.66, 10.37], "O51": [10.46, 3.65, 5.08], "O52": [4.62, 2.68, 5.79], "O53": [3.1, 7.26, 5.18], "O54": [4.35, 1.15, 11.2], "O55": [5.33, 8.9, 7.7], "O56": [0.48, 11.11, 0.58], "O57": [2.15, -0.59, 2.12], "O58": [1.9, 2.61, -0.04], "O59": [2.14, 3.74, 8.69], "O60": [1.23, 8.68, 4.12], "O61": [7.28, 10.46, 4.15], "O62": [7.04, 4.73, 10.56], "O63": [3.84, 1.41, 2.5], "O64": [6.16, 7.8, 1.01], "O65": [2.97, 0.69, 8.67], "O66": [1.38, 2.88, 2.81], "O67": [6.01, 9.84, 10.01], "O68": [10.43, 4.32, 0.96], "O69": [8.49, 10.78, 0.35], "O70": [8.93, 7.05, 7.67], "O71": [0.64, 8.7, 7.35], "O72": [0.51, 8.13, 1.46], "O73": [8.61, 9.6, 9.19], "O74": [5.5, 6.5, 3.01], "O75": [8.98, 7.48, 10.52], "O76": [10.68, 6.4, 4.44], "O77": [6.57, 1.85, 3.04], "O78": [4.28, 3.85, 0.23], "O79": [2.4, 4.37, 4.91], "O80": [1.57, 5.08, 10.73], "O81": [3.95, 5.31, 7.51], "O82": [3.97, 3.81, 2.96], "O83": [7.83, 7.12, 3.82], "O84": [8.25, 5.44, 5.61], "O85": [5.99, 8.08, 5.23], "O86": [9.84, 10.76, 3.3], "O87": [0.06, 11.17, 6.43], "O88": [6.11, -0.6, 1.78], "O89": [9.62, 6.34, 2.04], "O90": [6.39, 6.3, 7.3], "O91": [4.21, 6.37, 10.19], "O92": [3.28, 7.69, 8.19], "O93": [6.61, 7.43, 9.67], "O94": [6.91, 2.36, 0.45], "O95": [5.85, 0.65, 6.95], "O96": [9.22, 1.97, 2.02], "O97": [1.09, 7.4, 10.07], "O98": [8.2, 1.56, 5.74], "O99": [6.47, 4.42, 1.95], "O100": [8.0, 9.49, 6.66], "O101": [0.52, 9.84, 9.56], "O102": [8.29, 8.94, 2.13], "O103": [1.32, 5.94, 7.26], "O104": [1.69, 0.76, 4.18], "O105": [2.78, 10.13, 6.31], "O106": [4.37, 9.18, 3.05], "O107": [5.03, 2.86, 8.65], "Re108": [2.57, 5.91, 9.0]}}, "gap_in_hse06_ev": 5.63, "gap_in_r2scan_ev": 4.49, "levels": [{"charges": "+3/+2", "above_valence_edge_in_hse06_ev": 1.31, "below_conduction_edge_in_hse06_ev": 4.32, "above_valence_edge_in_r2scan_ev": 0.75}, {"charges": "+2/+1", "above_valence_edge_in_hse06_ev": 1.66, "below_conduction_edge_in_hse06_ev": 3.97, "above_valence_edge_in_r2scan_ev": 1.12}, {"charges": "+1/0", "above_valence_edge_in_hse06_ev": 2.83, "below_conduction_edge_in_hse06_ev": 2.8, "above_valence_edge_in_r2scan_ev": 2.25}, {"charges": "0/−1", "above_valence_edge_in_hse06_ev": 4.32, "below_conduction_edge_in_hse06_ev": 1.31, "above_valence_edge_in_r2scan_ev": 3.54}], "vertical_levels": [{"from_charge": "+3", "to_charge": "+2", "above_valence_edge_in_hse06_ev": 2.43, "below_conduction_edge_in_hse06_ev": 3.2}, {"from_charge": "+2", "to_charge": "+3", "above_valence_edge_in_hse06_ev": 0.37, "below_conduction_edge_in_hse06_ev": 5.27}, {"from_charge": "+2", "to_charge": "+1", "above_valence_edge_in_hse06_ev": 2.55, "below_conduction_edge_in_hse06_ev": 3.09}, {"from_charge": "+1", "to_charge": "+2", "above_valence_edge_in_hse06_ev": 0.78, "below_conduction_edge_in_hse06_ev": 4.85}, {"from_charge": "+1", "to_charge": "0", "above_valence_edge_in_hse06_ev": 4.17, "below_conduction_edge_in_hse06_ev": 1.47}, {"from_charge": "0", "to_charge": "+1", "above_valence_edge_in_hse06_ev": 1.59, "below_conduction_edge_in_hse06_ev": 4.04}, {"from_charge": "0", "to_charge": "−1", "above_valence_edge_in_hse06_ev": 5.18, "below_conduction_edge_in_hse06_ev": 0.45}, {"from_charge": "−1", "to_charge": "0", "above_valence_edge_in_hse06_ev": 3.4, "below_conduction_edge_in_hse06_ev": 2.23}], "u_by_charge_in_hse06_ev": {"+2": 0.35, "+1": 1.17, "0": 1.49}, "states_in_hse06": [{"charge": "+3", "unpaired_electrons": 0, "lowest_of_the_charges_tried_at_fermi_levels": "below 1.31 eV", "formation_energy_in_r2scan_ev": 3.92, "correction_included_in_hse06_ev": 0.5, "bonds_of_the_added_Re": "O at 1.76, O at 1.91, O at 1.91, O at 2.00, O at 2.01, O at 2.02, O at 2.06 Å", "other_minima": [{"uncorrected_energy_over_this_in_hse06_ev": 0.49, "unpaired_electrons": 2, "carriers": "some trapped elsewhere in the film"}], "unpaired_electrons_tried_in_either_method": [0, 2], "starts": {"HSE06": 2, "r²SCAN": 12}, "largest_force_ev_per_angstrom": 0.007, "relaxed_positions_of_atoms_that_moved_over_0.15_angstrom": {"Hf7": [5.6, 5.91, 0.85], "O45": [3.73, 5.95, 1.46], "O59": [2.15, 3.99, 8.68], "O64": [6.24, 7.8, 1.18], "O67": [6.0, 9.66, 10.0], "O70": [8.76, 7.04, 7.71], "O72": [0.48, 8.1, 1.29], "O75": [8.85, 7.39, 10.48], "O81": [3.74, 5.3, 7.49], "O90": [6.24, 6.17, 7.43], "O91": [3.77, 6.17, 10.01], "O92": [3.17, 7.55, 8.17], "O93": [6.22, 7.01, 9.99], "O97": [1.12, 7.19, 9.74], "Re108": [2.4, 5.86, 8.95]}}, {"charge": "+2", "unpaired_electrons": 1, "carriers": "on or beside the defect", "lowest_of_the_charges_tried_at_fermi_levels": "above 1.31 eV and below 1.66 eV", "formation_energy_in_r2scan_ev": 4.67, "correction_included_in_hse06_ev": 0.15, "bonds_of_the_added_Re": "O at 1.93, O at 1.93, O at 1.95, O at 1.95, O at 1.98, O at 2.09, O at 2.27 Å", "atoms_with_most_spin": [{"atom": "Re108", "spin": 0.74}], "other_minima": [{"uncorrected_energy_over_this_in_hse06_ev": 0.07, "unpaired_electrons": 1}], "unpaired_electrons_tried_in_either_method": [1], "starts": {"HSE06": 2, "r²SCAN": 7}, "largest_force_ev_per_angstrom": 0.041, "relaxed_positions_of_atoms_that_moved_over_0.15_angstrom": {"O68": [10.53, 4.35, 0.84], "O80": [1.7, 5.17, 10.59], "O91": [4.08, 6.27, 10.13], "O92": [3.21, 7.56, 8.28], "O103": [1.37, 5.95, 7.45]}}, {"charge": "+1", "unpaired_electrons": 2, "carriers": "on or beside the defect", "lowest_of_the_charges_tried_at_fermi_levels": "above 1.66 eV and below 2.83 eV", "formation_energy_in_r2scan_ev": 5.79, "correction_included_in_hse06_ev": 0.0, "bonds_of_the_added_Re": "O at 1.93, O at 2.00, O at 2.03, O at 2.03, O at 2.06, O at 2.12, O at 2.28 Å", "atoms_with_most_spin": [{"atom": "Re108", "spin": 1.51}, {"atom": "O91", "spin": 0.11, "from_the_added_atom_angstrom": 2.0, "bonds": "Re at 2.03, Hf at 2.09, Hf at 2.12 Å"}], "unpaired_electrons_tried_in_either_method": [0, 2], "starts": {"HSE06": 1, "r²SCAN": 9}, "largest_force_ev_per_angstrom": 0.01}, {"charge": "0", "unpaired_electrons": 3, "carriers": "on or beside the defect", "lowest_of_the_charges_tried_at_fermi_levels": "above 2.83 eV and below 4.32 eV", "formation_energy_in_r2scan_ev": 8.04, "bonds_of_the_added_Re": "O at 1.95, O at 2.00, O at 2.03, O at 2.07, O at 2.11, O at 2.22 Å", "atoms_with_most_spin": [{"atom": "Re108", "spin": 2.28}, {"atom": "O91", "spin": 0.12, "from_the_added_atom_angstrom": 2.0, "bonds": "Re at 2.03, Hf at 2.09, Hf at 2.11 Å"}, {"atom": "O81", "spin": 0.11, "from_the_added_atom_angstrom": 1.9, "bonds": "Re at 1.95, Hf at 2.02, Hf at 2.22 Å"}], "other_minima": [{"uncorrected_energy_over_this_in_hse06_ev": 0.48, "unpaired_electrons": 1}], "unpaired_electrons_tried_in_either_method": [1, 3], "starts": {"HSE06": 2, "r²SCAN": 10}, "largest_force_ev_per_angstrom": 0.037, "relaxed_positions_of_atoms_that_moved_over_0.15_angstrom": {"O91": [4.25, 6.23, 10.12], "O97": [0.93, 7.55, 10.23], "Re108": [2.74, 5.74, 8.85]}}, {"charge": "−1", "unpaired_electrons": 2, "carriers": "on or beside the defect", "lowest_of_the_charges_tried_at_fermi_levels": "above 4.32 eV", "formation_energy_in_r2scan_ev": 11.58, "correction_included_in_hse06_ev": 0.18, "bonds_of_the_added_Re": "O at 1.98, O at 2.05, O at 2.11, O at 2.16, O at 2.19, O at 2.20 Å", "atoms_with_most_spin": [{"atom": "Re108", "spin": 1.59}], "other_minima": [{"uncorrected_energy_over_this_in_hse06_ev": 0.29, "unpaired_electrons": 0}, {"uncorrected_energy_over_this_in_hse06_ev": 0.42, "unpaired_electrons": 4}], "unpaired_electrons_tried_in_either_method": [0, 2, 4], "starts": {"HSE06": 3, "r²SCAN": 13}, "largest_force_ev_per_angstrom": 0.052, "relaxed_positions_of_atoms_that_moved_over_0.15_angstrom": {"O59": [2.1, 3.58, 8.62], "O81": [3.94, 5.29, 7.34], "O91": [4.32, 6.21, 10.15], "O92": [3.34, 7.52, 8.24], "O97": [0.93, 7.55, 10.26], "Re108": [2.73, 5.66, 8.87]}}]}